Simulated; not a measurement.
{"formula": "Mg3Ir8B6", "space_group": "Fmmm", "property": "Mössbauer parameters", "of": {"nucleus": "193Ir"}, "method": {"name": "r²SCAN", "program": "dft", "known_error": "These runs use's own PAW data, which differ from the ground state's."}, "notes": ["Spin–orbit coupling is left out, which can move the gradients at and beside Ir. In our tests it moved some heavy elements' by next to nothing, and Bi's in Bi₂Se₃ by over half."], "values": {"sites": {"Ir1": {"isomer_shift_mm_per_s": 0.83, "quadrupole_splitting_mm_per_s": 3.49, "Vzz_1e21_V_per_m2": 22.6, "asymmetry": 0.01, "Vzz_axis": "along b"}, "Ir2": {"isomer_shift_mm_per_s": 0.15, "quadrupole_splitting_mm_per_s": 4.06, "Vzz_1e21_V_per_m2": 25.7, "asymmetry": 0.37, "Vzz_axis": "along a"}, "Ir3": {"isomer_shift_mm_per_s": -0.46, "quadrupole_splitting_mm_per_s": 2.38, "Vzz_1e21_V_per_m2": 14.7, "asymmetry": 0.56, "Vzz_axis": "at 86° to its shortest bond (to B)"}}, "mean_isomer_shift_mm_per_s": 0.02}, "structure": {"cell": {"a": 5.469, "b": 9.452, "c": 17.009}, "sites": [["Mg", "4a", 0, 0, 0], ["Mg", "8i", 0, 0, 0.1724], ["Ir", "8f", 0.25, 0.25, 0.25], ["Ir", "8i", 0, 0, 0.4163], ["Ir", "16j", 0.25, 0.25, 0.0862], ["B", "8h", 0, 0.3255, 0], ["B", "16m", 0, 0.1457, 0.3238]], "relaxed_in": "r²SCAN", "starting_structure": "a guess, made by putting other elements into a known structure and scaling its cell"}, "ground_state": {"method": "r²SCAN", "program": "dft", "energy_above_hull_meV_per_atom": 7, "magnetic_order": "none"}, "notes_on_the_results": {"notes": ["The parameters are for atoms at rest. Velocities are for the γ ray of 73 keV. The splitting has the sign of eQVzz, for the ground level's tabulated quadrupole moment Q of +751 mb (Stone, IAEA, INDC(NDS)-0833, 2021). A site's number counts its element's sites in the structure's order.", "By Löwdin's projections in the DFT code, Ir1's d orbitals hold 7.91 electrons, and dxy + dx²−y² − (dxz + dyz)/2 − dz² is −0.33, with z along the axis of Vzz; Ir2's d orbitals hold 7.97 electrons, and dxy + dx²−y² − (dxz + dyz)/2 − dz² is −0.40, with z along the axis of Vzz; Ir3's d orbitals hold 8.01 electrons, and dxy + dx²−y² − (dxz + dyz)/2 − dz² is −0.45, with z along the axis of Vzz. These counts move charge from anions to cations, so they compare only between sites with like neighbours, and to about 0.03 electron. A positive imbalance makes Vzz more positive, but uneven p orbitals, which aren't counted, often outweigh it.", "The isomer shift is against Ir metal, from the density at the nucleus by a straight line that is fitted to the measured shifts of 7 sites. So few sites make the known error itself unsure, and five of them are complex ions, which we calculated in salts of our own choice."]}, "run_times": {"this_property": ["r²SCAN single point with electric field gradients (17 atoms, 864 k-points): 2.6 min on 4 vCPUs (Intel Xeon).", "r²SCAN single point with electric field gradients on a coarser k-mesh as a check (17 atoms, 405 k-points): 65 s on 4 vCPUs (Intel Xeon).", "r²SCAN single point (17 atoms, 405 k-points): 16 s on 16 vCPUs (Intel Xeon).", "Together these used 19 vCPU-minutes."]}}